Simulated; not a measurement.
{"formula": "SrPt5Ge3", "space_group": "Cmcm", "property": "band gap", "method": {"name": "HSE06, without phonons or spin–orbit coupling", "program": "dft", "known_error": "In our tests HSE06 closed several narrow gaps, of up to 0.3 eV, and an optical one of 0.75 eV. A zero can also be false where the real crystal has a lower symmetry."}, "caution": "The crystal's structure or ground state is in some doubt; see the notes after the results.", "values": {"band_gap_eV": 0.0, "band_gap_with_spin_orbit_eV": null}, "structure": {"cell": {"a": 3.99, "b": 12.901, "c": 12.927}, "sites": [["Sr", "4c", 0, 0.1556, 0.25], ["Pt", "4a", 0, 0, 0], ["Pt", "8f", 0, 0.2031, 0.576], ["Pt", "8f", 0, 0.4506, 0.1446], ["Ge", "4c", 0, 0.8861, 0.25], ["Ge", "8f", 0, 0.3826, 0.5409]], "relaxed_in": "r²SCAN", "starting_structure": "a calculated one from the Alexandria database"}, "ground_state": {"method": "r²SCAN", "program": "dft", "energy_above_hull_meV_per_atom": 8, "band_gap_eV": 0.0, "band_gap_with_spin_orbit_eV": 0.0, "magnetic_order": "none"}, "notes_on_the_results": {"notes": ["HSE06 with spin–orbit coupling wasn't run, since so plain a metal would have no gap with it either.", "The remaining notes are on the crystal's structure and ground state.", "The crystal lies 8 meV per atom above another structure of this formula, one built by analogy with a form of CePt₅Ge₃, in space group Pnma."]}, "run_times": {"this_property": ["HSE06 single point with band energies (18 atoms, 81 k-points, bands at 13 k-points): 2.3 min on 16 vCPUs (Intel Xeon Platinum 8259CL)."]}}